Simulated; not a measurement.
{"formula": "CaNb4O11", "space_group": "P6_322", "property": "electronic permittivity and Born charges", "method": {"name": "HSE06 perturbation theory, with the ions held, on the structure from r²SCAN", "program": "dft", "known_error": "In our tests of HSE06 on 19 crystals without moments, the electronic permittivity was typically 2% from the measured one, and at worst 35% too low."}, "notes": ["The indices and the reflectance, at normal incidence, hold well below the gap and above the vibrations, and the polarisability is by Clausius and Mossotti's relation. A single permittivity is a mean over directions, and the single index and the reflectance follow from the mean electronic permittivity. The principal indices are listed lowest first, and the birefringence is their spread.", "Tensors have x along a and y in the plane of a and b, and a Born tensor is that of the atom at its site's listed position, with a row for each direction of the field. An element's sites are numbered in the structure's order.", "The structure's stability wasn't tested in HSE06.", "The remaining notes are on the crystal's structure and ground state.", "In a wide-gap oxide of Ti, V, Nb, Ta, Mo or W, the gap in r²SCAN is typically 0 to 15% below the measured edge of absorption, by our tests."], "caution": "The crystal's structure or ground state is in some doubt; see the notes after the results.", "structure": {"cell": {"a": 6.235, "c": 12.281}, "sites": [["Ca", "2c", "1/3", "2/3", 0.25], ["Nb", "2d", "1/3", "2/3", 0.75], ["Nb", "6g", 0.6426, 0, 0], ["O", "4f", "1/3", "2/3", 0.0345], ["O", "6g", 0.2436, 0, 0], ["O", "12i", 0.0546, 0.4368, 0.6553]], "relaxed_in": "r²SCAN", "starting_structure": "a guess, made by putting other elements into another crystal's structure, and relaxing or resizing it with learned potentials"}, "values": {"electronic_permittivity": 5.03, "refractive_index": 2.24, "principal_refractive_indices": [2.221, 2.221, 2.283], "birefringence": 0.062, "reflectance_below_the_gap": 0.147, "electronic_polarisability_Å3_per_formula_unit": 28.3, "electronic_permittivity_tensor": [[4.93, 0, 0], [0, 4.93, 0], [0, 0, 5.21]], "born_charges_e": [{"site": "Ca", "mean": 2.54, "tensor": [[2.4, 0, 0], [0, 2.4, 0], [0, 0, 2.82]]}, {"site": "Nb1", "mean": 8.03, "tensor": [[6.62, 0, 0], [0, 6.62, 0], [0, 0, 10.85]]}, {"site": "Nb2", "mean": 7.49, "tensor": [[7.27, 0, 0], [0, 7.95, 1.79], [0, 0.62, 7.26]]}, {"site": "O1", "mean": -2.85, "tensor": [[-3.53, -0.16, 0], [0.16, -3.53, 0], [0, 0, -1.47]]}, {"site": "O2", "mean": -3.05, "tensor": [[-2.17, 0, 0], [0, -6.02, 0.1], [0, -0.07, -0.97]]}, {"site": "O3", "mean": -3.03, "tensor": [[-2.06, -0.91, -0.92], [-0.92, -2.11, -1.75], [-0.89, -1.73, -4.93]]}]}, "ground_state": {"method": "r²SCAN", "program": "dft", "energy_above_hull_meV_per_atom": 2, "magnetic_order": "none"}, "notes_on_the_results": {"notes": ["The remaining notes are on the crystal's structure and ground state.", "In a separate calculation of its elastic constants at 0 K, a strain lowered the structure's energy, so it came out mechanically unstable. These values are for it undistorted."]}, "run_times": {"this_property": ["HSE06 single point (32 atoms, 18 k-points): 17 s on 16 vCPUs (AMD EPYC).", "HSE06 DFPT permittivity and Born charges with their ground state (32 atoms, 18 k-points, further k-points of its own for the field's response): 2.9 min on 32 vCPUs (Intel Xeon).", "Together these used 96 vCPU-minutes."]}}